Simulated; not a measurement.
{"formula": "Cs2LiInAs2", "space_group": "Ibam", "property": "electric field gradients and quadrupole couplings", "method": {"name": "r²SCAN+rVV10", "program": "dft", "known_error": "In our tests on 74 crystals, 83 quadrupole couplings of various elements lay typically 10% from the measured ones, and within 25% four times in five, though small ones can be far off."}, "notes": ["The gradients are for atoms at rest. Vzz is the tensor's principal value of largest size. A coupling is the size of eQVzz/h, for the isotope's tabulated quadrupole moment Q (Stone, IAEA, INDC(NDS)-0833, 2021).", "Spin–orbit coupling is left out, which can move the gradients at and beside In. In our tests it moved some heavy elements' by next to nothing, and Bi's in Bi₂Se₃ by over half.", "The remaining notes are on the crystal's structure and ground state.", "The gap in r²SCAN+rVV10 is typically 20 to 30% too narrow, by our tests."], "caution": "Some of these results are doubtful; see the notes after them.", "structure": {"cell": {"a": 6.605, "b": 16.708, "c": 6.664}, "sites": [["Cs", "8j", 0.2334, 0.176, 0], ["Li", "4a", 0, 0, 0.25], ["In", "4b", 0.5, 0, 0.25], ["As", "8j", 0.2377, 0.4128, 0]], "relaxed_in": "r²SCAN+rVV10", "starting_structure": "a calculated one, made by putting other elements into a structure from the Materials Project or the Crystallography Open Database and relaxing it with the learned potential PET-OMat"}, "values": {"sites": {"Cs": {"Vzz_1e21_V_per_m2": -1.89, "asymmetry": 0.85, "isotope": "133Cs", "quadrupole_coupling_size_MHz": 0.157, "highest_NQR_line_MHz": 0.031}, "Li": {"Vzz_1e21_V_per_m2": 0.093, "asymmetry": 0.66, "isotope": "7Li", "quadrupole_coupling_size_MHz": 0.09, "highest_NQR_line_MHz": 0.048}, "In": {"Vzz_1e21_V_per_m2": -1.75, "asymmetry": 0.54, "isotope": "115In", "quadrupole_coupling_size_MHz": 32.7, "highest_NQR_line_MHz": 5.33}, "As": {"Vzz_1e21_V_per_m2": -13.0, "asymmetry": 0.13, "Vzz_axis": "at 88° to its shortest bond (to In)", "isotope": "75As", "quadrupole_coupling_size_MHz": 98.0, "highest_NQR_line_MHz": 49.1}}}, "ground_state": {"method": "r²SCAN+rVV10", "program": "dft", "energy_above_hull_meV_per_atom": 8, "magnetic_order": "none"}, "notes_on_the_results": {"notes": ["Among the atoms of As, Vzz lies along 2 different directions.", "By Löwdin's projections, As's p orbital along the axis of Vzz holds 1.51 electrons, and the two across it 1.23 each on average. These counts move charge from anions to cations, so they compare only between sites with like neighbours, and to about 0.03 electron. In our tests such counts followed large changes of a gradient, but not always those of about 10%.", "Where the asymmetry is near 1, Vzz's sign and axis say little.", "The remaining notes are on the crystal's structure and ground state.", "The crystal lies 8 meV per atom above another structure of this formula, one built by analogy with a form of K₂LiInAs₂, in space group Cmce."]}, "run_times": {"this_property": ["r²SCAN+rVV10 single point with electric field gradients (12 atoms, 120 k-points): 41 s on 4 vCPUs (Intel Xeon).", "r²SCAN+rVV10 single point (12 atoms, 120 k-points): 54 s on 4 vCPUs (Intel Xeon).", "Together these used 6.3 vCPU-minutes."]}}